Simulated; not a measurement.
{"formula": "In2ZrBr2Cl4", "space_group": "C2/m", "property": "Bader charges", "method": {"name": "r²SCAN+rVV10, with Bader's analysis of the density", "program": "our DFT code", "known_error": "In our tests on over 100 crystals, our DFT code's and VASP's mean charges of an element differed by 0.01 e in the median, and by about 0.3 e at most, in perchlorates, where our DFT code's match a calculation with all the electrons."}, "notes": ["A Bader charge is not an oxidation state: in a salt it's usually smaller, and in an alloy it also counts how the atoms share the space.", "Our own script averages the atoms' charges, and gives any maximum of the density on a bond between two like atoms of a non-metal or metalloid to those atoms.", "The remaining notes are on the crystal's structure and ground state.", "The gap of a halide in r²SCAN+rVV10 is typically 25 to 35% too narrow, by our tests."], "caution": "The crystal's structure or ground state is in some doubt; see the notes after the results.", "structure": {"cell": {"a": 12.674, "b": 6.998, "c": 7.135, "beta": 124.99}, "sites": [["In", "4i", 0.2435, 0, 0.7719], ["Zr", "2a", 0, 0, 0], ["Br", "4i", 0.2508, 0, 0.3134], ["Cl", "8j", 0.0294, 0.2469, 0.7876]], "relaxed_in": "r²SCAN+rVV10", "starting_structure": "a calculated one from the Alexandria database"}, "values": {"mean_charges_e": {"In": 0.83, "Zr": 2.38, "Br": -0.63, "Cl": -0.69}, "mean_basin_volumes_Å3": {"In": 30.0, "Zr": 11.8, "Br": 34.4, "Cl": 29.6}}, "ground_state": {"method": "r²SCAN+rVV10", "program": "our DFT code", "energy_above_hull_meV_per_atom": 4, "magnetic_order": "none"}, "notes_on_the_results": {"notes": ["The remaining notes are on the crystal's structure and ground state.", "The crystal's relaxation moved far from the starting structure."]}, "run_times": {"this_property": ["Our DFT code, r²SCAN+rVV10 single point with Bader charges (9 atoms, 144 k-points): 19 s on 4 vCPUs (AMD EPYC)."]}}